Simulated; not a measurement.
{"formula": "Er(SeO3)F", "space_group": "P2_1/c", "property": "band gap", "method": {"name": "HSE06, without phonons or spin–orbit coupling", "program": "our DFT code"}, "notes": ["HSE06's band edges were sought on its k-mesh, at points where the ground state's bands lie at or near their edges, and where its own levels pointed to a narrower gap. So a place that symmetry doesn't fix is usually taken from those bands, and is only rough.", "Real 4f levels can lie within the gap, and absorb light below it.", "Coordinates of k are in the reciprocal axes of the conventional cell.", "The remaining notes are on the crystal's structure and ground state.", "Er is calculated as trivalent, with its 4f electrons held in the core, so their moment and levels are left out. Its PAW file is pslibrary's, regenerated with an added f projector that was set by agreement with VASP."], "structure": {"cell": {"a": 6.526, "b": 6.854, "c": 7.105, "beta": 98.58}, "sites": [["Er", "4e", 0.1377, 0.1413, 0.3245], ["Se", "4e", 0.3532, 0.6188, 0.2899], ["O", "4e", 0.1749, 0.0315, 0.6486], ["O", "4e", 0.1778, 0.6932, 0.7799], ["O", "4e", 0.4836, 0.1851, 0.361], ["F", "4e", 0.1636, 0.1179, 0.0252]], "relaxed_in": "r²SCAN", "starting_structure": "a calculated one from the Materials Project"}, "values": {"band_gap_eV": 5.86, "gap_type": "indirect", "valence_top_at": "Γ", "conduction_bottom_at": "zone-boundary point k = (0, 0.5, 0.5)", "least_direct_gap_eV": 6.03, "least_direct_gap_at": "near k = (0.06, 0.38, 0.25)"}, "ground_state": {"method": "r²SCAN", "program": "our DFT code", "energy_above_hull_meV_per_atom": 0, "band_gap_eV": 4.86, "magnetic_order_without_4f_moments": "none"}, "notes_on_the_results": {"on_the_method": {"known_error": "In our tests on crystals other than halides to which it gave 4 to 6 eV, HSE06 missed 14 measured band gaps by 0.4 eV on average, nearly always too narrow, and 28 edges of absorption by as much, either way."}}, "run_times": {"this_property": ["Our DFT code, HSE06 single point with band energies (24 atoms, 3×3×3 k-mesh, bands at 10 k-points): 5.0 min on 16 vCPUs (AMD EPYC)."]}}